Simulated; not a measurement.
{"formula": "BaAu2", "space_group": "P6/mmm", "property": "dilute substitutional solute", "of": {"solute": "Sr"}, "method": {"name": "r²SCAN supercell, relaxed in a fixed cell and corrected for its strain", "program": "dft", "known_error": "In pure non-magnetic metals, plain r²SCAN missed 22 measured heats of solution by 0.13 eV on average and up to 0.5, 32 changes of volume by 0.6 Å³ and up to 3.8, with transition metals' the worst, and 18 bindings with a vacancy by 0.07 eV and up to 0.2, and all three heats at saturation were 0.3 to 0.7 eV too high; no compound was checked."}, "notes": ["One atom of Sr took the place of one of Ba or Au in a supercell of 48 atoms that repeats every 9.7 Å, and the atoms were relaxed in the fixed cell. Each of two unlike sites was calculated.", "The values leave out spin–orbit coupling."], "values": {"replaces": "Ba", "heat_of_solution_from_its_element_eV": -1.97, "chemical_potential_of_the_replaced_atom_for_that_heat_from_its_element_eV": -2.14, "heat_of_solution_at_saturation_eV": 0.1, "change_of_volume_Å3_per_solute_atom": -7.3}, "structure": {"cell": {"a": 4.841, "c": 4.196}, "sites": [["Ba", "1a", 0, 0, 0], ["Au", "2d", "1/3", "2/3", 0.5]], "relaxed_in": "r²SCAN", "starting_structure": "a measured one from the Crystallography Open Database"}, "ground_state": {"method": "r²SCAN", "program": "dft", "energy_above_hull_meV_per_atom": 0, "magnetic_order": "none"}, "notes_on_the_results": {"notes": ["Its heat of solution on Ba is −1.97 eV, counted from fcc Sr (space group Fm-3m, ferromagnetic in r²SCAN, unlike the real metal; the moments lower that metal by about 8 meV per Sr atom), so dissolving it gives off heat. That is for the growth of the host that favours the solute most, with a chemical potential, counted from the element at 0 K, of −2.14 eV for Ba, in equilibrium with solid BaAu₅ from the Materials Project. The heat would be 0.45 eV on Au, in the growth that favours each. So those differences needn't be site preferences. The Sr prefers the site of Ba to that of Au by 3.14 eV where the host is grown poorest in Ba, and the site of Ba to that of Au by 0.99 eV where it is poorest in Au. At saturation the heat on Ba is 0.10 eV, with chemical potentials, counted from the elements at 0 K, of −2.03 eV for Sr and −2.11 eV for Ba, in equilibrium with solid SrAu₂ from the Materials Project. The higher the heat at saturation, the less dissolves.", "With the Sr on Ba, relaxing moves the nearest atoms: 12 Au by 0.04 Å inwards. The Sr stays on the site, and as nearest neighbours has 12 Au at 3.46 Å. By the cell's stress and the host's bulk modulus, each atom of Sr would shrink the crystal by 7.3 Å³, or 26% of a mean atom's volume. This state has no moments, and no run started with one on the solute.", "On Au the Sr would change the volume by +20.9 Å³, and has 5 Au at 2.91 to 3.45 Å.", "No site between the atoms was calculated. Each cell was relaxed again after the Sr had been pushed 0.3 Å off its place, so that no symmetry could hold it. That gained no more than 0.02 eV. A lower form may still have been missed. Zero-point motion and the entropy of vibrations are left out."]}, "run_times": {"this_property": ["Choice of a supercell: 3 s on 16 vCPUs (Intel Xeon).", "r²SCAN single point, 3 runs (3 atoms, 2,304 k-points): 10 to 11 s each on 4 vCPUs, summing to 32 s.", "r²SCAN single point, 2 runs (48 atoms, 144 k-points): 87 to 89 s each on 16 vCPUs (AMD EPYC).", "r²SCAN relaxation in a fixed cell, 6 runs (48 atoms, 18 k-points): from 22 s (4 steps) to 1.7 min (5 steps) on 16 vCPUs (AMD EPYC), summing to 5.8 min.", "Together these used 2.4 vCPU-hours.", "Its runs, timed or not, include those on the perfect crystal, but not any shared ones behind its elements' energies and its competing phases."]}}